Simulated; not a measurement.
{"formula": "Ta9VO25", "space_group": "I-4", "property": "point defect", "of": {"defect": "Tm on Ta's site", "site": ["Ta", "8g", 0.1184, 0.6764, 0.997]}, "method": {"name": "r²SCAN supercell at one k-point, searched from several starting structures in PBEsol, corrected for its size, and set against HSE06's band edges, with the 4f electrons of Tm held in the core, as many as Tm³⁺ has", "program": "VASP 6.6.1, with our DFT code for the band edges and the permittivity, and pydefect 0.10.1 for the correction", "known_error": "This sort of defect wasn't checked systematically, but donors' levels deeper than 0.1 eV were 0.4 eV from measured ones on average, and anion vacancies' 0.6 eV; any level at which the 4f shell of Tm gains or loses an electron is missing, and so is any charge that needs one; formation energies were 0.5 eV off for Schottky and Frenkel pairs, nearly all in halides, and a like calculation of neutral oxygen vacancies was 0.8 eV off."}, "notes": ["The 4f electrons of Tm are held in the core, so any band edge, level or trapping that they would bring is left out.", "Its structure at a charge of 0 isn't described here, and may differ by bonds that are broken or made. Only the nearest neighbours are listed, so longer bonds may be left out. In such a compound of Ta and V, HSE06's gap may be too wide as well as too narrow, and the levels' depths err with it. The edges' error also passes into the formation energies of charged states, and of those with a shallow or localised carrier.", "The remaining notes are on the crystal's structure and ground state.", "In our tests on thirteen oxides of pentavalent V, the gap in r²SCAN was from 13% narrower than the measured one to 30% wider, and more often wider."], "caution": "Some of these results are doubtful; see the notes after them.", "structure": {"cell": {"a": 15.734, "c": 3.828}, "sites": [["Ta", "2a", 0, 0, 0], ["Ta", "8g", 0.1033, 0.2201, 0.9984], ["Ta", "8g", 0.1184, 0.6764, 0.997], ["V", "2c", 0, 0.5, 0.25], ["O", "2b", 0, 0, 0.5], ["O", "8g", 0.0114, 0.7211, 0.9954], ["O", "8g", 0.052, 0.1157, 0], ["O", "8g", 0.0563, 0.4275, 0.4885], ["O", "8g", 0.1128, 0.2524, 0.4975], ["O", "8g", 0.1475, 0.6585, 0.5024], ["O", "8g", 0.1767, 0.7833, 0.0066]], "relaxed_in": "r²SCAN", "starting_structure": "a calculated one from the Materials Project"}, "values": {"host_band_gap_eV": 4.05, "stable_charges": null, "transition_levels": [{"charges": "+1/0", "above_valence_band_eV": null, "below_conduction_band_eV": null}, {"charges": "0/-2", "above_valence_band_eV": null, "below_conduction_band_eV": null}], "formation_energy_with_fermi_level_at_valence_band_top_eV": {"+1": 2.68, "0": null, "-2": 6.36}, "formation_energy_with_fermi_level_in_mid_gap_eV": 2.31, "growth_for_these_energies": {"favours_the_defect": "most", "chemical_potentials_from_elements_at_0_K_eV": {"Tm": -9.14, "Ta": -8.1}, "in_equilibrium_with": ["O₂ gas at 1000 K and 1 bar", "solid TmTaO₄ from the Materials Project", "solid TmVO₄ from the Materials Project"]}, "unpaired_electrons_outside_4f_shells": {"+1": 1, "0": 0, "-2": 0}}, "ground_state": {"method": "r²SCAN", "program": "our DFT code", "energy_above_hull_meV_per_atom": 0, "magnetic_order": "none"}, "notes_on_the_results": {"notes": ["Charges from +2 to −2 were calculated, in a supercell of 105 atoms whose images lie 11.5 Å apart. There, at one mean-value k-point, away from Γ, VASP relaxed 16 defect structures with PBEsol, and then, with r²SCAN, the best at each charge that the defect held. A relaxation stops, often at its first step in the second functional, once it is predicted to gain under 4 meV more in the first or 8 meV in the second, and that gain is counted. One that runs out of steps may have up to 50 meV left. The size correction (after Kumagai and Oba) uses a static permittivity of 35 to 55 by axis. Of three sites it is on the one that is lowest at a charge of −2, by 0.16 and 1.47 eV in PBEsol. Its other charges were started only there, and on another site its levels may differ.", "Aligned by the mean electrostatic potential, HSE06's valence-band top lies 0.70 eV below r²SCAN's, and its conduction-band bottom 0.35 eV above r²SCAN's, whose gap is 3.00 eV with the supercell's settings. These values leave out spin–orbit coupling, which hardly changes the ground state's gap. Unless it is said below, a deep level stays put while those edges move, so its depth changes by that edge's shift.", "At a charge of −2, it has 6 O at 2.03 to 2.40 Å, where Ta had 6 O at 1.83 to 2.27 Å. At a charge of +1, with one unpaired electron and 91% of the atoms' spin on two O, it has 6 O at 2.05 to 2.30 Å, where Ta had 6 O at 1.83 to 2.27 Å, and lies 0.4 Å off the site, and one O atom has moved 1.8 Å off its site.", "The following capture's numbers are only for information, and aren't settled, since one of its two states is never stable. At a charge of −1 the defect can capture an electron from the conduction-band bottom, which frees 3.02 eV. The atoms then move, by 3.2 amu^½ Å in mass-weighted distance, and give 1.39 eV to phonons, so the emission peaks at 1.63 eV. Of that relaxation, 0.36 eV is the correction for the cell's size, mostly for the ions' polarisation beyond it. The motion and its forces are only those within the cell. By the forces that set off that motion, the phonons' mean energy is 58 meV, and so the Huang–Rhys factor is 24. That makes the band 0.67 eV wide at half its height in the cold, and 0.74 eV at 300 K. The two states' parabolas cross 0.48 eV up, which is the classical barrier to capture without light. Any error in HSE06's gap passes into these energies. This capture is at the level (−1/−2), 1.03 eV above the valence-band top and 3.02 eV below the conduction-band bottom. That isn't among the levels above, since the state at a charge of −1 misses being stable by 0.20 eV where it comes nearest. In that state the hole traps itself. 69% of its orbital is on one O, with 15% on another O nearby. The first O's bond to Ta, of 1.80 Å, lengthens by 0.15 Å, and its bond to Tm, of 2.12 Å, lengthens by 0.09 Å.", "These further numbers aren't settled. A state at a charge of +2 isn't counted, since this method can't put a further, loosely held hole on the same footing as the trapped first one. If it is counted, then by r²SCAN's own states, at +2, +1, 0, −1 and −2, without the trapped one, (+2/+1) lies 0.27 eV above the valence-band top.", "The closed shell at a charge of 0 came out unstable beside a stable open one, from whose structure it wasn't started. So a lower form or spin of it may have been missed, and its energy and levels aren't settled.", "These numbers aren't settled, and are only for information. The charges that came out stable are +1 and −2. With the Fermi level at the valence-band top, the formation energy came out at 4.78 eV at a charge of 0. Counted from the valence-band top, the runs put the level (+1/−2) at 1.23 eV.", "With the Fermi level at the valence-band top, the formation energy is 5.33 eV at a charge of −1. By these runs that charge is never stable.", "O₂ is taken as no richer than at 1000 K and 1 bar, and all else is at 0 K. With the Fermi level less than 0.87 eV below the conduction-band bottom its energy is below zero, so it would form until it had pushed the Fermi level back."]}, "run_times": {"this_property": ["Our DFT code, r²SCAN single point (35 atoms, 24 k-points): 26 s on 4 vCPUs (AMD EPYC).", "Our DFT code, HSE06 single point with band energies (35 atoms, 24 k-points, bands at 3 k-points): 5.2 min on 16 vCPUs (AMD EPYC).", "Our DFT code, r²SCAN single point with band energies (35 atoms, 40 k-points, bands at 4 k-points): 15 s on 16 vCPUs (AMD EPYC).", "Our DFT code, r²SCAN DFPT Γ-point phonons, permittivity and Born charges with their ground state (35 atoms, 24 k-points, further k-points of its own for the field's response): 2.6 min on 16 vCPUs (AMD EPYC).", "Our DFT code, r²SCAN DFPT Γ-point phonons with their ground state (35 atoms, 80 k-points): 4.8 min on 16 vCPUs (AMD EPYC).", "pydefect, finite-size charge corrections, 25 runs: 2 to 7 s each on 4 vCPUs, summing to 79 s.", "Its runs, timed or not, include those on the perfect crystal, and any on an element, but not those behind its hull of competing phases."]}}